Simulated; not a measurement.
{"formula": "La3CuSn2", "space_group": "Pnma", "property": "magnetic ground state among collinear orders", "method": {"name": "r²SCAN", "program": "dft", "known_error": "On metals with no moment on V to Ni or in an f shell in our tests, it told rightly whether a magnet has a net moment or is an antiferromagnet in 4 of 7, gave moments to 7 of 18 that have no magnetic order, and made weak magnets' moments several times too large. Its competing phases and elements may have used any of our builds. Put on one zero, their energies agreed within 0.13 meV per atom in nine of ten, but about one magnetic run in fifty ended in another state."}, "notes": ["The moments are spins alone, and a site's is that within a sphere whose radius is about 0.4 of its atom's shortest bond.", "A label such as La1 counts that element's sites, in the structure's order.", "The values with spin–orbit coupling rest on a further run, with no atom moved and the spins started along c. All the others leave it out.", "The polarisation is averaged over about 0.1 eV.", "r²SCAN can give a metal moments that are too large, or that the real one lacks, and can choose the wrong order."], "caution": "Some of these results are doubtful; see the notes after them.", "structure": {"cell": {"a": 12.741, "b": 4.586, "c": 12.481}, "sites": [["La", "4c", 0.0529, 0.25, 0.1254], ["La", "4c", 0.2137, 0.25, 0.8026], ["La", "4c", 0.3759, 0.25, 0.0619], ["Cu", "4c", 0.1288, 0.25, 0.3711], ["Sn", "4c", 0.3055, 0.25, 0.4977], ["Sn", "4c", 0.476, 0.25, 0.8181]], "relaxed_in": "r²SCAN", "starting_structure": "a calculated one from the Alexandria database"}, "values": {"magnetic_order": "ferromagnetic", "kind_of_order_is_decided_in_this_method": true, "net_moment_μB_per_formula_unit": 1.91, "magnetisation_T": 0.12, "site_moments_μB": {"La1": 0.22, "La2": 0.23, "La3": 0.18, "Cu": 0.05}, "spin_polarisation_at_fermi_level_percent": 67, "with_spin_orbit": {"sizes_of_spin_moments_μB": {"La": 0.21}, "net_spin_moment_μB_per_formula_unit": 1.92}, "without_it_on_the_same_k_points": {"sizes_of_spin_moments_μB": {"La": 0.21}, "net_spin_moment_μB_per_formula_unit": 1.92}, "list_of_orders": [{"order": "parallel spins", "energy_meV_per_magnetic_atom": 0}, {"order": "spins opposed in none of the La1–La1 pairs at 4.11 Å and all at 7.09 Å (0.2 μB on only 1/3 of the La)", "energy_meV_per_magnetic_atom": 13.4}, {"order": "spins opposed in all of the La2–La2 pairs at 6.50 Å and all at 6.71 Å (0.2 μB on only 1/3 of the La)", "energy_meV_per_magnetic_atom": 15.0}]}, "ground_state": {"method": "r²SCAN", "program": "dft", "energy_above_hull_meV_per_atom": 25}, "notes_on_the_results": {"notes": ["By their coarse meshes of k-points, the list's energies can be several meV off.", "This is the lowest state found from 33 collinear starts. The list's distances and energies, per La, are from rougher runs with fewer k-points, on the structure relaxed from parallel spins. With the two compared states relaxed and with the full k-points, the best other state lies 9.1 meV per La higher. The list leaves out further states, from +15.4 up."]}}